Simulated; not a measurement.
{"formula": "C14H14N12O6Zn", "space_group": "P-1", "property": "band gap", "method": {"name": "HSE06, without phonons or spin–orbit coupling, but for the values that name the coupling", "program": "dft"}, "notes": ["Coordinates of k are in the reciprocal axes of the conventional cell."], "values": {"band_gap_eV": 4.14, "gap_type": "indirect, but nearly direct", "valence_top_at": "zone-boundary point k = (0, 0, 0.5)", "conduction_bottom_at": "zone-boundary point k = (0.5, 0, 0)", "least_direct_gap_eV": 4.16, "least_direct_gap_at": "zone-boundary point k = (0, 0, 0.5)", "band_gap_with_spin_orbit_eV": 4.14}, "structure": {"cell": {"a": 7.336, "b": 7.934, "c": 8.598, "alpha": 90.79, "beta": 95.72, "gamma": 115.65}, "sites": [["Zn", "1a", 0, 0, 0], ["C", "2i", 0.1553, 0.2563, 0.4936], ["C", "2i", 0.1636, 0.8841, 0.7275], ["C", "2i", 0.1699, 0.7959, 0.5887], ["C", "2i", 0.1616, 0.164, 0.3561], ["C", "2i", 0.1993, 0.5989, 0.1982], ["C", "2i", 0.2153, 0.7873, 0.1438], ["C", "2i", 0.3308, 0.3354, 0.6133], ["O", "2i", 0.0553, 0.7741, 0.0635], ["O", "2i", 0.3107, 0.1684, 0.0032], ["O", "2i", 0.3739, 0.9328, 0.1838], ["N", "2i", 0.0106, 0.723, 0.4793], ["N", "2i", 0.0029, 0.0973, 0.245], ["N", "2i", 0.3517, 0.4566, 0.7333], ["N", "2i", 0.3931, 0.6037, 0.2583], ["N", "2i", 0.4735, 0.5074, 0.1868], ["N", "2i", 0.491, 0.2967, 0.6158], ["H", "2i", 0.0993, 0.5625, 0.2908], ["H", "2i", 0.1335, 0.4911, 0.1021], ["H", "2i", 0.2944, 0.9428, 0.8153], ["H", "2i", 0.2948, 0.1446, 0.3349], ["H", "2i", 0.3067, 0.7837, 0.5658], ["H", "2i", 0.359, 0.2957, 1.0497], ["H", "2i", 0.3649, 0.1005, 0.0764]], "relaxed_in": "r²SCAN+rVV10", "starting_structure": "a measured one from the Crystallography Open Database"}, "ground_state": {"method": "r²SCAN+rVV10", "program": "dft", "energy_above_hull_meV_per_atom": 254, "band_gap_eV": 2.99, "magnetic_order": "none"}, "notes_on_the_results": {"notes": ["Spin–orbit coupling doesn't change the gap in r²SCAN on this structure, and so is taken not to change HSE06's.", "The remaining notes are on the crystal's structure and ground state.", "Its volume ends 7% smaller than in the measured structure from which it began. The calculation leaves out thermal and zero-point expansion."], "on_the_method": {"known_error": "In our tests on crystals other than halides to which it gave 4 to 6 eV, HSE06 missed 14 measured band gaps by 0.4 eV on average, nearly always too narrow, and 28 edges of absorption by as much, either way."}}, "run_times": {"this_property": ["HSE06 single point with band energies (47 atoms, 3×3×3 k-mesh, bands at 8 k-points): 31 s on 32 vCPUs (AMD EPYC).", "r²SCAN single point, 2 runs (47 atoms): 8 s (3×3×3 k-mesh) and 25 s (100 k-points) on 16 vCPUs (AMD EPYC).", "r²SCAN single point with band energies, 3 runs (47 atoms, 3×3×3 k-mesh): from 10 s (bands at 15 k-points) to 32 s (bands at 108 k-points) on 16 vCPUs (AMD EPYC), summing to 63 s.", "r²SCAN+SOC single point with band energies (47 atoms, 3×3×3 k-mesh, with a search for the band edges over many further k-points): 27 s on 16 vCPUs (AMD EPYC).", "Together these used 49 vCPU-minutes.", "Of these, the runs added for a study of the band edges with spin–orbit coupling (methods run: r²SCAN, r²SCAN+SOC) used 33 vCPU-minutes.", "A calculation may also rest on runs that weren't added for it."]}}